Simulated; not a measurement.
{"series": "A molecule breaks one of a surface atom's bonds (the proton's relay: none; the surface: Si₀.₅Ge₀.₅(100)-(2×1), with one H on each dimer atom; the site: 2; the bond: to *Ge (a back bond); the atom's end groups: H; the atom's bonds to the solid: 3)", "what_changes": "the etchant", "about": "These values are gathered from the members' own records, and the series may have further members that aren't given here. A pair of members is compared in the methods that have both. The methods disagree on it if two put it in opposite orders, each by more than any stated margin, and it's otherwise too close to tell if one is within that margin. Signs are counted likewise. A percentage is null where the mean size is within the margin. Agreement between methods doesn't show that they're right.", "quantities": [{"quantity": "the barrier from the lowest earlier minimum on the surface to the saddle, in eV", "methods_and_checks": [{"for": ["F₂", "H₂O₂"], "about": "Plane-wave PAW DFT on slabs in VASP 6.6.1, with no zero-point terms. A learned potential proposed the structures, r²SCAN+rVV10 converged them, and any other method is a single point on those. Where 17 saddles from the same search were set against experiments, mostly for small molecules on silicon and metals, r²SCAN+rVV10's energy from the gas was off by 0.38 eV on average (70% of their mean size), and too low in 16. Against seven measured activation energies of eliminations from silanes, halodisilanes and germanes in the gas, r²SCAN+rVV10 with zero-point terms was off by 0.18 eV on average (8%), and missed our mark on the changes between like reactions (0.28 eV off, or about 100% of their mean size). On those molecules ωB97M-V (7%) and CCSD(T) (5%) met our marks. The highest step of one atom's removal didn't predict the measured activation energies of eight whole etches of Si and SiO₂, and missed our mark. Three of those, all by halogens or their atoms, had a stage for which no path to a stable product was found, and the other five were off by 0.8 eV on average (about 80%). These checks, and any counts of repeated searches, are from calculations in our DFT code, another code. The quickest 26 of 28 steps that were searched afresh in both codes had the same sort of outcome, though in one a search found only a part of the path. Their r²SCAN+rVV10 barriers and other energies differed by a mean 0.018 eV (under 2%), and by at most 0.05 eV but for two reaction energies (0.13 and 0.28 eV), whose searches probably found different products. The other 2 weren't compared. RPBE has no dispersion term, so can put a state that dispersion binds, as it does a large adsorbed molecule, far too high. The methods' agreement is therefore also counted without it."}, {"for": ["HCl", "HF", "H₂O"], "about": "Plane-wave PAW DFT on slabs in VASP 6.6.1, with no zero-point terms. A learned potential proposed the structures, r²SCAN+rVV10 converged them, and any other method is a single point on those. Where 17 saddles from the same search were set against experiments, mostly for small molecules on silicon and metals, r²SCAN+rVV10's energy from the gas was off by 0.38 eV on average (70% of their mean size), and too low in 16. Against seven measured activation energies of eliminations from silanes, halodisilanes and germanes in the gas, r²SCAN+rVV10 with zero-point terms was off by 0.18 eV on average (8%), and missed our mark on the changes between like reactions (0.28 eV off, or about 100% of their mean size). On those molecules ωB97M-V (7%) and CCSD(T) (5%) met our marks. The highest step of one atom's removal didn't predict the measured activation energies of eight whole etches of Si and SiO₂, and missed our mark. Three of those, all by halogens or their atoms, had a stage for which no path to a stable product was found, and the other five were off by 0.8 eV on average (about 80%). These checks, and any counts of repeated searches, are from calculations in our DFT code, another code. The quickest 26 of 28 steps that were searched afresh in both codes had the same sort of outcome, though in one a search found only a part of the path. Their r²SCAN+rVV10 barriers and other energies differed by a mean 0.018 eV (under 2%), and by at most 0.05 eV but for two reaction energies (0.13 and 0.28 eV), whose searches probably found different products. The other 2 weren't compared. RPBE has no dispersion term, so can put a state that dispersion binds, as it does a large adsorbed molecule, far too high. The methods' agreement is therefore also counted without it. A value “on a cluster” is a hybrid's on the slab, corrected to the named method on a cluster that is cut from it, and so isn't independent of that hybrid's."}], "members": [{"member": "F₂", "note": "No path was found. A search for the etchant's first reaction there has a record of its own."}, {"member": "HCl", "note": "Its own record lists a doubt.", "r²SCAN+rVV10": 1.36, "HSE06-D3(BJ)": 1.46, "rev-vdW-DF2": 1.25, "RPBE": 1.59, "ωB97M-V on a cluster": 1.56}, {"member": "HF", "note": "Its own record lists a doubt.", "r²SCAN+rVV10": 1.54, "HSE06-D3(BJ)": 1.68, "rev-vdW-DF2": 1.43, "RPBE": 1.55, "ωB97M-V on a cluster": 1.73}, {"member": "H₂O", "note": "Its own record lists a doubt.", "r²SCAN+rVV10": 1.41, "HSE06-D3(BJ)": 1.48, "rev-vdW-DF2": 1.32, "RPBE": 1.46, "ωB97M-V on a cluster": 1.54}, {"member": "H₂O₂", "note": "No path was found. A search for the etchant's first reaction there has a record of its own."}], "agreement": {"margin": 0.03, "all methods but RPBE and ωB97M-V on a cluster": {"on_each_member's_sign": {"agree": 3, "disagree": 0}, "on_each_pair's_order": {"agree": 2, "disagree": 0, "too_close_to_tell": 1}}, "all methods": {"on_each_member's_sign": {"agree": 3, "disagree": 0}, "on_each_pair's_order": {"agree": 1, "disagree": 2}}, "HSE06-D3(BJ) against r²SCAN+rVV10": {"on_each_member's_sign": {"agree": 3, "disagree": 0}, "on_each_pair's_order": {"agree": 2, "disagree": 0, "too_close_to_tell": 1}, "mean_difference": 0.103, "mean_absolute_difference_as_percent_of_the_mean_size": 7.2, "mean_absolute_difference_in_changes_between_members_as_percent_of_their_mean_size": 38.9}, "rev-vdW-DF2 against r²SCAN+rVV10": {"on_each_member's_sign": {"agree": 3, "disagree": 0}, "on_each_pair's_order": {"agree": 3, "disagree": 0}, "mean_difference": -0.103, "mean_absolute_difference_as_percent_of_the_mean_size": 7.2, "mean_absolute_difference_in_changes_between_members_as_percent_of_their_mean_size": 11.1}, "RPBE against r²SCAN+rVV10": {"on_each_member's_sign": {"agree": 3, "disagree": 0}, "on_each_pair's_order": {"agree": 1, "disagree": 2}, "mean_difference": 0.0967, "mean_absolute_difference_as_percent_of_the_mean_size": 6.7, "mean_absolute_difference_in_changes_between_members_as_percent_of_their_mean_size": 122.2}, "ωB97M-V on a cluster against r²SCAN+rVV10": {"on_each_member's_sign": {"agree": 3, "disagree": 0}, "on_each_pair's_order": {"agree": 2, "disagree": 0, "too_close_to_tell": 1}, "mean_difference": 0.173, "mean_absolute_difference_as_percent_of_the_mean_size": 12.1, "mean_absolute_difference_in_changes_between_members_as_percent_of_their_mean_size": 38.9}}}, {"quantity": "the largest rise on the whole way from the reactants to the products, any desorption included, in eV", "methods_and_checks": [{"for": ["F₂", "H₂O₂"], "about": "Plane-wave PAW DFT on slabs in VASP 6.6.1, with no zero-point terms. A learned potential proposed the structures, r²SCAN+rVV10 converged them, and any other method is a single point on those. Where 17 saddles from the same search were set against experiments, mostly for small molecules on silicon and metals, r²SCAN+rVV10's energy from the gas was off by 0.38 eV on average (70% of their mean size), and too low in 16. Against seven measured activation energies of eliminations from silanes, halodisilanes and germanes in the gas, r²SCAN+rVV10 with zero-point terms was off by 0.18 eV on average (8%), and missed our mark on the changes between like reactions (0.28 eV off, or about 100% of their mean size). On those molecules ωB97M-V (7%) and CCSD(T) (5%) met our marks. The highest step of one atom's removal didn't predict the measured activation energies of eight whole etches of Si and SiO₂, and missed our mark. Three of those, all by halogens or their atoms, had a stage for which no path to a stable product was found, and the other five were off by 0.8 eV on average (about 80%). These checks, and any counts of repeated searches, are from calculations in our DFT code, another code. The quickest 26 of 28 steps that were searched afresh in both codes had the same sort of outcome, though in one a search found only a part of the path. Their r²SCAN+rVV10 barriers and other energies differed by a mean 0.018 eV (under 2%), and by at most 0.05 eV but for two reaction energies (0.13 and 0.28 eV), whose searches probably found different products. The other 2 weren't compared. RPBE has no dispersion term, so can put a state that dispersion binds, as it does a large adsorbed molecule, far too high. The methods' agreement is therefore also counted without it."}, {"for": ["HCl", "HF", "H₂O"], "about": "Plane-wave PAW DFT on slabs in VASP 6.6.1, with no zero-point terms. A learned potential proposed the structures, r²SCAN+rVV10 converged them, and any other method is a single point on those. Where 17 saddles from the same search were set against experiments, mostly for small molecules on silicon and metals, r²SCAN+rVV10's energy from the gas was off by 0.38 eV on average (70% of their mean size), and too low in 16. Against seven measured activation energies of eliminations from silanes, halodisilanes and germanes in the gas, r²SCAN+rVV10 with zero-point terms was off by 0.18 eV on average (8%), and missed our mark on the changes between like reactions (0.28 eV off, or about 100% of their mean size). On those molecules ωB97M-V (7%) and CCSD(T) (5%) met our marks. The highest step of one atom's removal didn't predict the measured activation energies of eight whole etches of Si and SiO₂, and missed our mark. Three of those, all by halogens or their atoms, had a stage for which no path to a stable product was found, and the other five were off by 0.8 eV on average (about 80%). These checks, and any counts of repeated searches, are from calculations in our DFT code, another code. The quickest 26 of 28 steps that were searched afresh in both codes had the same sort of outcome, though in one a search found only a part of the path. Their r²SCAN+rVV10 barriers and other energies differed by a mean 0.018 eV (under 2%), and by at most 0.05 eV but for two reaction energies (0.13 and 0.28 eV), whose searches probably found different products. The other 2 weren't compared. RPBE has no dispersion term, so can put a state that dispersion binds, as it does a large adsorbed molecule, far too high. The methods' agreement is therefore also counted without it. A value “on a cluster” is a hybrid's on the slab, corrected to the named method on a cluster that is cut from it, and so isn't independent of that hybrid's."}], "members": [{"member": "F₂", "note": "No path was found. A search for the etchant's first reaction there has a record of its own."}, {"member": "HCl", "note": "Its own record lists a doubt.", "r²SCAN+rVV10": 1.36, "HSE06-D3(BJ)": 1.46, "rev-vdW-DF2": 1.25, "RPBE": 1.73, "ωB97M-V on a cluster": 1.56}, {"member": "HF", "note": "Its own record lists a doubt.", "r²SCAN+rVV10": 1.54, "HSE06-D3(BJ)": 1.68, "rev-vdW-DF2": 1.43, "RPBE": 1.55, "ωB97M-V on a cluster": 1.73}, {"member": "H₂O", "note": "Its own record lists a doubt.", "r²SCAN+rVV10": 1.41, "HSE06-D3(BJ)": 1.48, "rev-vdW-DF2": 1.32, "RPBE": 1.54, "ωB97M-V on a cluster": 1.54}, {"member": "H₂O₂", "note": "No path was found. A search for the etchant's first reaction there has a record of its own."}], "agreement": {"margin": 0.03, "all methods but RPBE and ωB97M-V on a cluster": {"on_each_member's_sign": {"agree": 3, "disagree": 0}, "on_each_pair's_order": {"agree": 2, "disagree": 0, "too_close_to_tell": 1}}, "all methods": {"on_each_member's_sign": {"agree": 3, "disagree": 0}, "on_each_pair's_order": {"agree": 0, "disagree": 2, "too_close_to_tell": 1}}, "HSE06-D3(BJ) against r²SCAN+rVV10": {"on_each_member's_sign": {"agree": 3, "disagree": 0}, "on_each_pair's_order": {"agree": 2, "disagree": 0, "too_close_to_tell": 1}, "mean_difference": 0.103, "mean_absolute_difference_as_percent_of_the_mean_size": 7.2, "mean_absolute_difference_in_changes_between_members_as_percent_of_their_mean_size": 38.9}, "rev-vdW-DF2 against r²SCAN+rVV10": {"on_each_member's_sign": {"agree": 3, "disagree": 0}, "on_each_pair's_order": {"agree": 3, "disagree": 0}, "mean_difference": -0.103, "mean_absolute_difference_as_percent_of_the_mean_size": 7.2, "mean_absolute_difference_in_changes_between_members_as_percent_of_their_mean_size": 11.1}, "RPBE against r²SCAN+rVV10": {"on_each_member's_sign": {"agree": 3, "disagree": 0}, "on_each_pair's_order": {"agree": 0, "disagree": 2, "too_close_to_tell": 1}, "mean_difference": 0.17, "mean_absolute_difference_as_percent_of_the_mean_size": 11.8, "mean_absolute_difference_in_changes_between_members_as_percent_of_their_mean_size": 200.0}, "ωB97M-V on a cluster against r²SCAN+rVV10": {"on_each_member's_sign": {"agree": 3, "disagree": 0}, "on_each_pair's_order": {"agree": 2, "disagree": 0, "too_close_to_tell": 1}, "mean_difference": 0.173, "mean_absolute_difference_as_percent_of_the_mean_size": 12.1, "mean_absolute_difference_in_changes_between_members_as_percent_of_their_mean_size": 38.9}}}, {"quantity": "the saddle's energy from the gas, in eV", "methods_and_checks": [{"for": ["F₂", "H₂O₂"], "about": "Plane-wave PAW DFT on slabs in VASP 6.6.1, with no zero-point terms. A learned potential proposed the structures, r²SCAN+rVV10 converged them, and any other method is a single point on those. Where 17 saddles from the same search were set against experiments, mostly for small molecules on silicon and metals, r²SCAN+rVV10's energy from the gas was off by 0.38 eV on average (70% of their mean size), and too low in 16. Against seven measured activation energies of eliminations from silanes, halodisilanes and germanes in the gas, r²SCAN+rVV10 with zero-point terms was off by 0.18 eV on average (8%), and missed our mark on the changes between like reactions (0.28 eV off, or about 100% of their mean size). On those molecules ωB97M-V (7%) and CCSD(T) (5%) met our marks. The highest step of one atom's removal didn't predict the measured activation energies of eight whole etches of Si and SiO₂, and missed our mark. Three of those, all by halogens or their atoms, had a stage for which no path to a stable product was found, and the other five were off by 0.8 eV on average (about 80%). These checks, and any counts of repeated searches, are from calculations in our DFT code, another code. The quickest 26 of 28 steps that were searched afresh in both codes had the same sort of outcome, though in one a search found only a part of the path. Their r²SCAN+rVV10 barriers and other energies differed by a mean 0.018 eV (under 2%), and by at most 0.05 eV but for two reaction energies (0.13 and 0.28 eV), whose searches probably found different products. The other 2 weren't compared. RPBE has no dispersion term, so can put a state that dispersion binds, as it does a large adsorbed molecule, far too high. The methods' agreement is therefore also counted without it."}, {"for": ["HCl", "HF", "H₂O"], "about": "Plane-wave PAW DFT on slabs in VASP 6.6.1, with no zero-point terms. A learned potential proposed the structures, r²SCAN+rVV10 converged them, and any other method is a single point on those. Where 17 saddles from the same search were set against experiments, mostly for small molecules on silicon and metals, r²SCAN+rVV10's energy from the gas was off by 0.38 eV on average (70% of their mean size), and too low in 16. Against seven measured activation energies of eliminations from silanes, halodisilanes and germanes in the gas, r²SCAN+rVV10 with zero-point terms was off by 0.18 eV on average (8%), and missed our mark on the changes between like reactions (0.28 eV off, or about 100% of their mean size). On those molecules ωB97M-V (7%) and CCSD(T) (5%) met our marks. The highest step of one atom's removal didn't predict the measured activation energies of eight whole etches of Si and SiO₂, and missed our mark. Three of those, all by halogens or their atoms, had a stage for which no path to a stable product was found, and the other five were off by 0.8 eV on average (about 80%). These checks, and any counts of repeated searches, are from calculations in our DFT code, another code. The quickest 26 of 28 steps that were searched afresh in both codes had the same sort of outcome, though in one a search found only a part of the path. Their r²SCAN+rVV10 barriers and other energies differed by a mean 0.018 eV (under 2%), and by at most 0.05 eV but for two reaction energies (0.13 and 0.28 eV), whose searches probably found different products. The other 2 weren't compared. RPBE has no dispersion term, so can put a state that dispersion binds, as it does a large adsorbed molecule, far too high. The methods' agreement is therefore also counted without it. A value “on a cluster” is a hybrid's on the slab, corrected to the named method on a cluster that is cut from it, and so isn't independent of that hybrid's."}], "members": [{"member": "F₂", "note": "No path was found. A search for the etchant's first reaction there has a record of its own."}, {"member": "HCl", "note": "Its own record lists a doubt.", "r²SCAN+rVV10": 1.16, "HSE06-D3(BJ)": 1.21, "rev-vdW-DF2": 1.05, "RPBE": 1.73, "ωB97M-V on a cluster": 1.35}, {"member": "HF", "note": "Its own record lists a doubt.", "r²SCAN+rVV10": 1.3, "HSE06-D3(BJ)": 1.48, "rev-vdW-DF2": 1.22, "RPBE": 1.56, "ωB97M-V on a cluster": 1.53}, {"member": "H₂O", "note": "Its own record lists a doubt.", "r²SCAN+rVV10": 1.15, "HSE06-D3(BJ)": 1.25, "rev-vdW-DF2": 1.1, "RPBE": 1.54, "ωB97M-V on a cluster": 1.29}, {"member": "H₂O₂", "note": "No path was found. A search for the etchant's first reaction there has a record of its own."}], "agreement": {"margin": 0.03, "all methods but RPBE and ωB97M-V on a cluster": {"on_each_member's_sign": {"agree": 3, "disagree": 0}, "on_each_pair's_order": {"agree": 2, "disagree": 0, "too_close_to_tell": 1}}, "all methods": {"on_each_member's_sign": {"agree": 3, "disagree": 0}, "on_each_pair's_order": {"agree": 0, "disagree": 2, "too_close_to_tell": 1}}, "HSE06-D3(BJ) against r²SCAN+rVV10": {"on_each_member's_sign": {"agree": 3, "disagree": 0}, "on_each_pair's_order": {"agree": 2, "disagree": 0, "too_close_to_tell": 1}, "mean_difference": 0.11, "mean_absolute_difference_as_percent_of_the_mean_size": 9.1, "mean_absolute_difference_in_changes_between_members_as_percent_of_their_mean_size": 86.7}, "rev-vdW-DF2 against r²SCAN+rVV10": {"on_each_member's_sign": {"agree": 3, "disagree": 0}, "on_each_pair's_order": {"agree": 2, "disagree": 0, "too_close_to_tell": 1}, "mean_difference": -0.08, "mean_absolute_difference_as_percent_of_the_mean_size": 6.6, "mean_absolute_difference_in_changes_between_members_as_percent_of_their_mean_size": 40.0}, "RPBE against r²SCAN+rVV10": {"on_each_member's_sign": {"agree": 3, "disagree": 0}, "on_each_pair's_order": {"agree": 0, "disagree": 1, "too_close_to_tell": 2}, "mean_difference": 0.407, "mean_absolute_difference_as_percent_of_the_mean_size": 33.8, "mean_absolute_difference_in_changes_between_members_as_percent_of_their_mean_size": 206.7}, "ωB97M-V on a cluster against r²SCAN+rVV10": {"on_each_member's_sign": {"agree": 3, "disagree": 0}, "on_each_pair's_order": {"agree": 2, "disagree": 0, "too_close_to_tell": 1}, "mean_difference": 0.187, "mean_absolute_difference_as_percent_of_the_mean_size": 15.5, "mean_absolute_difference_in_changes_between_members_as_percent_of_their_mean_size": 60.0}}}, {"quantity": "the reaction energy, in eV", "methods_and_checks": [{"for": ["F₂", "H₂O₂"], "about": "Plane-wave PAW DFT on slabs in VASP 6.6.1, with no zero-point terms. A learned potential proposed the structures, r²SCAN+rVV10 converged them, and any other method is a single point on those. Where 17 saddles from the same search were set against experiments, mostly for small molecules on silicon and metals, r²SCAN+rVV10's energy from the gas was off by 0.38 eV on average (70% of their mean size), and too low in 16. Against seven measured activation energies of eliminations from silanes, halodisilanes and germanes in the gas, r²SCAN+rVV10 with zero-point terms was off by 0.18 eV on average (8%), and missed our mark on the changes between like reactions (0.28 eV off, or about 100% of their mean size). On those molecules ωB97M-V (7%) and CCSD(T) (5%) met our marks. The highest step of one atom's removal didn't predict the measured activation energies of eight whole etches of Si and SiO₂, and missed our mark. Three of those, all by halogens or their atoms, had a stage for which no path to a stable product was found, and the other five were off by 0.8 eV on average (about 80%). These checks, and any counts of repeated searches, are from calculations in our DFT code, another code. The quickest 26 of 28 steps that were searched afresh in both codes had the same sort of outcome, though in one a search found only a part of the path. Their r²SCAN+rVV10 barriers and other energies differed by a mean 0.018 eV (under 2%), and by at most 0.05 eV but for two reaction energies (0.13 and 0.28 eV), whose searches probably found different products. The other 2 weren't compared. RPBE has no dispersion term, so can put a state that dispersion binds, as it does a large adsorbed molecule, far too high. The methods' agreement is therefore also counted without it."}, {"for": ["HCl", "HF", "H₂O"], "about": "Plane-wave PAW DFT on slabs in VASP 6.6.1, with no zero-point terms. A learned potential proposed the structures, r²SCAN+rVV10 converged them, and any other method is a single point on those. Where 17 saddles from the same search were set against experiments, mostly for small molecules on silicon and metals, r²SCAN+rVV10's energy from the gas was off by 0.38 eV on average (70% of their mean size), and too low in 16. Against seven measured activation energies of eliminations from silanes, halodisilanes and germanes in the gas, r²SCAN+rVV10 with zero-point terms was off by 0.18 eV on average (8%), and missed our mark on the changes between like reactions (0.28 eV off, or about 100% of their mean size). On those molecules ωB97M-V (7%) and CCSD(T) (5%) met our marks. The highest step of one atom's removal didn't predict the measured activation energies of eight whole etches of Si and SiO₂, and missed our mark. Three of those, all by halogens or their atoms, had a stage for which no path to a stable product was found, and the other five were off by 0.8 eV on average (about 80%). These checks, and any counts of repeated searches, are from calculations in our DFT code, another code. The quickest 26 of 28 steps that were searched afresh in both codes had the same sort of outcome, though in one a search found only a part of the path. Their r²SCAN+rVV10 barriers and other energies differed by a mean 0.018 eV (under 2%), and by at most 0.05 eV but for two reaction energies (0.13 and 0.28 eV), whose searches probably found different products. The other 2 weren't compared. RPBE has no dispersion term, so can put a state that dispersion binds, as it does a large adsorbed molecule, far too high. The methods' agreement is therefore also counted without it. A value “on a cluster” is a hybrid's on the slab, corrected to the named method on a cluster that is cut from it, and so isn't independent of that hybrid's."}], "members": [{"member": "F₂", "note": "Its own record lists a doubt. A search for the etchant's first reaction there has a record of its own.", "r²SCAN+rVV10": -6.31, "HSE06-D3(BJ)": -6.08, "rev-vdW-DF2": -5.98, "RPBE": -5.44}, {"member": "HCl", "note": "Its own record lists a doubt.", "r²SCAN+rVV10": -0.08, "HSE06-D3(BJ)": -0.07, "rev-vdW-DF2": -0.04, "RPBE": 0.38, "ωB97M-V on a cluster": -0.12}, {"member": "HF", "note": "Its own record lists a doubt. It's to the lowest product found. The path's own is -0.37 eV in r²SCAN+rVV10. ", "r²SCAN+rVV10": -0.49, "HSE06-D3(BJ)": -0.31, "rev-vdW-DF2": -0.38, "RPBE": -0.03}, {"member": "H₂O", "note": "Its own record lists a doubt. It's to the lowest product found. The path's own is +0.06 eV in r²SCAN+rVV10.", "r²SCAN+rVV10": 0.0, "HSE06-D3(BJ)": 0.14, "rev-vdW-DF2": 0.1, "RPBE": 0.49}, {"member": "H₂O₂", "note": "Its own record lists a doubt. A search for the etchant's first reaction there has a record of its own.", "r²SCAN+rVV10": -3.75, "HSE06-D3(BJ)": -3.57, "rev-vdW-DF2": -3.46, "RPBE": -2.79}], "agreement": {"margin": 0.03, "all methods but RPBE and ωB97M-V on a cluster": {"on_each_member's_sign": {"agree": 4, "disagree": 0, "too_close_to_tell": 1}, "on_each_pair's_order": {"agree": 10, "disagree": 0}}, "all methods": {"on_each_member's_sign": {"agree": 2, "disagree": 1, "too_close_to_tell": 2}, "on_each_pair's_order": {"agree": 10, "disagree": 0}}, "HSE06-D3(BJ) against r²SCAN+rVV10": {"on_each_member's_sign": {"agree": 4, "disagree": 0, "too_close_to_tell": 1}, "on_each_pair's_order": {"agree": 10, "disagree": 0}, "mean_difference": 0.148, "mean_absolute_difference_as_percent_of_the_mean_size": 7.0, "mean_absolute_difference_in_changes_between_members_as_percent_of_their_mean_size": 2.9}, "rev-vdW-DF2 against r²SCAN+rVV10": {"on_each_member's_sign": {"agree": 4, "disagree": 0, "too_close_to_tell": 1}, "on_each_pair's_order": {"agree": 10, "disagree": 0}, "mean_difference": 0.174, "mean_absolute_difference_as_percent_of_the_mean_size": 8.2, "mean_absolute_difference_in_changes_between_members_as_percent_of_their_mean_size": 4.7}, "RPBE against r²SCAN+rVV10": {"on_each_member's_sign": {"agree": 2, "disagree": 1, "too_close_to_tell": 2}, "on_each_pair's_order": {"agree": 10, "disagree": 0}, "mean_difference": 0.648, "mean_absolute_difference_as_percent_of_the_mean_size": 30.5, "mean_absolute_difference_in_changes_between_members_as_percent_of_their_mean_size": 8.7}}}, {"quantity": "the adsorption energy, in eV", "methods_and_checks": ["Plane-wave PAW DFT on slabs in VASP 6.6.1, with no zero-point terms. A learned potential proposed the structures, r²SCAN+rVV10 converged them, and any other method is a single point on those. Where 17 saddles from the same search were set against experiments, mostly for small molecules on silicon and metals, r²SCAN+rVV10's energy from the gas was off by 0.38 eV on average (70% of their mean size), and too low in 16. Against seven measured activation energies of eliminations from silanes, halodisilanes and germanes in the gas, r²SCAN+rVV10 with zero-point terms was off by 0.18 eV on average (8%), and missed our mark on the changes between like reactions (0.28 eV off, or about 100% of their mean size). On those molecules ωB97M-V (7%) and CCSD(T) (5%) met our marks. The highest step of one atom's removal didn't predict the measured activation energies of eight whole etches of Si and SiO₂, and missed our mark. Three of those, all by halogens or their atoms, had a stage for which no path to a stable product was found, and the other five were off by 0.8 eV on average (about 80%). These checks, and any counts of repeated searches, are from calculations in our DFT code, another code. The quickest 26 of 28 steps that were searched afresh in both codes had the same sort of outcome, though in one a search found only a part of the path. Their r²SCAN+rVV10 barriers and other energies differed by a mean 0.018 eV (under 2%), and by at most 0.05 eV but for two reaction energies (0.13 and 0.28 eV), whose searches probably found different products. The other 2 weren't compared. RPBE has no dispersion term, so can put a state that dispersion binds, as it does a large adsorbed molecule, far too high. The methods' agreement is therefore also counted without it. A value “on a cluster” is a hybrid's on the slab, corrected to the named method on a cluster that is cut from it, and so isn't independent of that hybrid's."], "members": [{"member": "HCl", "note": "Its own record lists a doubt.", "r²SCAN+rVV10": -0.2, "HSE06-D3(BJ)": -0.25, "rev-vdW-DF2": -0.2, "RPBE": 0.15, "ωB97M-V on a cluster": -0.21}, {"member": "HF", "note": "Its own record lists a doubt.", "r²SCAN+rVV10": -0.23, "HSE06-D3(BJ)": -0.2, "rev-vdW-DF2": -0.2, "RPBE": 0.01, "ωB97M-V on a cluster": -0.19}, {"member": "H₂O", "note": "Its own record lists a doubt.", "r²SCAN+rVV10": -0.26, "HSE06-D3(BJ)": -0.24, "rev-vdW-DF2": -0.23, "RPBE": 0.08, "ωB97M-V on a cluster": -0.25}], "agreement": {"margin": 0.03, "all methods but RPBE and ωB97M-V on a cluster": {"on_each_member's_sign": {"agree": 3, "disagree": 0}, "on_each_pair's_order": {"agree": 0, "disagree": 0, "too_close_to_tell": 3}}, "all methods": {"on_each_member's_sign": {"agree": 0, "disagree": 2, "too_close_to_tell": 1}, "on_each_pair's_order": {"agree": 0, "disagree": 2, "too_close_to_tell": 1}}, "HSE06-D3(BJ) against r²SCAN+rVV10": {"on_each_member's_sign": {"agree": 3, "disagree": 0}, "on_each_pair's_order": {"agree": 0, "disagree": 0, "too_close_to_tell": 3}, "mean_difference": 0.0, "mean_absolute_difference_as_percent_of_the_mean_size": 14.5, "mean_absolute_difference_in_changes_between_members_as_percent_of_their_mean_size": 133.3}, "rev-vdW-DF2 against r²SCAN+rVV10": {"on_each_member's_sign": {"agree": 3, "disagree": 0}, "on_each_pair's_order": {"agree": 0, "disagree": 0, "too_close_to_tell": 3}, "mean_difference": 0.02, "mean_absolute_difference_as_percent_of_the_mean_size": 8.7, "mean_absolute_difference_in_changes_between_members_as_percent_of_their_mean_size": 50.0}, "RPBE against r²SCAN+rVV10": {"on_each_member's_sign": {"agree": 0, "disagree": 2, "too_close_to_tell": 1}, "on_each_pair's_order": {"agree": 1, "disagree": 0, "too_close_to_tell": 2}, "mean_difference": 0.31, "mean_absolute_difference_as_percent_of_the_mean_size": 134.8, "mean_absolute_difference_in_changes_between_members_as_percent_of_their_mean_size": 183.3}, "ωB97M-V on a cluster against r²SCAN+rVV10": {"on_each_member's_sign": {"agree": 3, "disagree": 0}, "on_each_pair's_order": {"agree": 1, "disagree": 0, "too_close_to_tell": 2}, "mean_difference": 0.0133, "mean_absolute_difference_as_percent_of_the_mean_size": 8.7, "mean_absolute_difference_in_changes_between_members_as_percent_of_their_mean_size": 83.3}}}]}